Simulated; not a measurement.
{"formula": "MgMnRhCu", "space_group": "I-4m2", "property": "magnetic moments under pressure", "method": {"name": "r²SCAN, from cells of slightly less and more volume with the shape and atoms relaxed, at 0 K", "program": "dft", "known_error": "In our tests of r²SCAN on three strongly magnetic metals, the net moment's fall with pressure was within 12% of the measured one in two of them, but three times too small in YFe₂, and in 29 crystals whose d ln m/d ln V was 1 or more, another meta-GGA found no magnetic order in half, and typically differed by a factor of two in the rest."}, "notes": ["The remaining notes are on the crystal's structure and ground state.", "r²SCAN can give a metal moments that are too large, or that the real one lacks, and can choose the wrong order."], "caution": "The crystal's structure or ground state is in some doubt; see the notes after the results.", "values": {"log_moment_slope_with_log_volume": 0.43, "hydrostatic_bulk_modulus_GPa": 122}, "structure": {"cell": {"a": 4.079, "c": 6.776}, "sites": [["Mg", "2a", 0, 0, 0], ["Mn", "2b", 0, 0, 0.5], ["Rh", "2c", 0, 0.5, 0.25], ["Cu", "2d", 0, 0.5, 0.75]], "relaxed_in": "r²SCAN", "starting_structure": "a calculated one from the Alexandria database"}, "ground_state": {"method": "r²SCAN", "program": "dft", "energy_above_hull_meV_per_atom": 39, "magnetic_order": "antiferromagnetic"}, "notes_on_the_results": {"notes": ["With 2% less and more volume (steps of 0.02 in ln V), and the shape and atoms relaxed, in the same magnetic order, the pressure changes by +2.56 and −2.34 GPa, which is a bulk modulus of 122 GPa. Each 1% of volume changes a by 0.36% and c by 0.28%.", "The integral of the spin density's size, which is 1.13 μB per atom, changes by −0.87% when squeezed and by +0.84% when stretched, so d ln m/d ln V is 0.43.", "The remaining notes are on the crystal's structure and ground state.", "The crystal's relaxation began in space group F-43m with 4 atoms in the primitive cell, and didn't keep that symmetry.", "Against the structure on which the magnetic orders were first compared, the lowest one's relaxation strains the crystal by up to 10.5%."]}, "run_times": {"this_property": ["r²SCAN relaxation in a fixed cell, 5 runs (8 atoms, 720 k-points, spin-polarised, 1 step): 22 to 33 s each on 16 vCPUs (Intel Xeon), summing to 2.3 min."]}}